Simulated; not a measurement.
{"formula": "Ti5Si2C3", "space_group": "R-3m", "property": "orbital make-up of the electronic states", "method": {"name": "r²SCAN, with Löwdin's projections of the states", "program": "our DFT code", "known_error": "In our tests on 61 crystals, our DFT code and VASP agreed within 0.05 eV on a centre and 1 point on a share nine times in ten, but another choice of orbitals often changes a share by 10 to 60% of itself, and typically moves a centre by 0.1 eV, or by 0.3 for an early metal's d and 0.7 for a metal's p."}, "notes": ["Our DFT code projects the states on free atoms' orbitals, made orthogonal by Löwdin's method, and our own script averages over energy, so counts and shares are approximate.", "A shell's centre is the mean energy of the middle 80% of its filled states, over all its element's atoms, and its marks are the means around their 10% and 90% points. Its count includes its share of the bonds, so a formally empty shell has one too.", "Energies are from the Fermi level, and states are counted down to −17 eV. A shell may have gaps between its marks, so its centre is a mean and needn't be a level. Weight in a distant band can pull a mark far out, and the centre too.", "Densities of states are of both spins, and are converged to about 5%, except beside narrow peaks and in dips. Those at the Fermi level are averaged over about 0.1 eV, so beside a steep edge they take in its tail.", "The rest of the states lies in shells that aren't named, such as most elements' outer s, or in no orbital, as between the atoms. Most metals' empty p shells aren't projected on, so their neighbours' counts and shares take in part of that weight."], "values": {"filled_shells": {"Ti 3d": {"electrons_per_atom": 2.8, "centre_eV": -2.84, "lower_mark_eV": null, "upper_mark_eV": -0.6}, "Si 3p": {"electrons_per_atom": 2.9, "centre_eV": -3.25, "lower_mark_eV": null, "upper_mark_eV": -1.5}, "C 2p": {"electrons_per_atom": 3.3, "centre_eV": -3.51, "lower_mark_eV": -5.1, "upper_mark_eV": -2.2}}, "states_at_the_fermi_level_per_eV_per_atom": 0.28, "mean_states_per_eV_per_atom_in_ranges_from_the_fermi_level": {"−1.5 to 0 eV": 0.27, "−0.3 to 0 eV": 0.31, "0 to 0.3 eV": 0.38, "0 to 1.5 eV": 0.49}, "shares_at_the_fermi_level_percent": {"Ti 3d": 81, "Si 3p": 10, "C 2p": 4, "the rest": 5}, "states_at_the_fermi_level_per_eV_per_atom_of_its_element": {"Ti 3d": 0.45, "Si 3p": 0.14, "C 2p": 0.035}}, "structure": {"cell": {"a": 3.06, "c": 45.691}, "sites": [["Ti", "3a", 0, 0, 0], ["Ti", "6c", 0, 0, 0.1921], ["Ti", "6c", 0, 0, 0.2809], ["Si", "6c", 0, 0, 0.0967], ["C", "3b", 0, 0, 0.5], ["C", "6c", 0, 0, 0.3614]], "relaxed_in": "r²SCAN", "starting_structure": "a calculated one, made by putting other elements into a structure from the Materials Project or the Crystallography Open Database and relaxing it with the learned potential PET-OMat"}, "ground_state": {"method": "r²SCAN", "program": "our DFT code", "energy_above_hull_meV_per_atom": 13, "magnetic_order": "none"}, "notes_on_the_results": {"notes": ["Part of Ti 3d lies far down, among the s bands, which pull its lower mark down to −7.4 eV, so that isn't given as a value.", "Part of Si 3p lies far down, among the s bands, which pull its lower mark down to −7.2 eV, so that isn't given as a value.", "Within 1.5 eV of the Fermi level the density of states, per eV and atom and averaged over about 0.1 eV, is highest (0.79) at +1.40 eV. Within 1.5 eV of the Fermi level it is lowest (0.21) at −0.70 eV."]}, "run_times": {"this_property": ["Our DFT code, r²SCAN single point with density of states (10 atoms, 13×13×13 k-mesh, 25×25×25 k-mesh for the density of states): 40 s on 16 vCPUs (AMD EPYC)."]}}